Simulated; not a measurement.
{"reaction": "ZnMe(NEt2) → ZnMe + NEt2", "what": "Loss of NEt2 from (diethylamido)(methyl)zinc as a radical, in the gas", "ligands": {"Me": "methyl", "NEt2": "diethylamido"}, "about": "Each species is calculated as one uncharged molecule in vacuum, in its lowest form found, whatever its form in a real solid, liquid or vapour. Molecules are chosen to fill series, and some have never been made.", "series": ["Loss of NEt2 from MMe(NEt2) as a radical, in the gas", "Loss of X from ZnMeX as a radical, in the gas", "Loss of NEt2 from Zn(NEt2)Z as a radical, in the gas"], "method": {"program": "The DFT code, in Gaussian basis sets, with all electrons and scalar relativity (X2C).", "structures": "Shapes, conformers and spins were searched with the learned potential OrbMol-v2. The lowest few of each spin were then relaxed in PBE0-D3(BJ), which also gave the harmonic vibrations. That used x2c-TZVPPall on C and H, and the energies' basis on other atoms.", "energies": "Single points on those structures, each with a search for lower electronic states, in x2c-TZVPPall (quadruple zeta from K on) with added diffuse functions, and with no counterpoise correction. Open shells are unrestricted, and so is a singlet where that lowers it. Each species has the spin that is lowest in ωB97M-V, which is the main method. ωB97M(2) is a double hybrid.", "CCSD(T)": "On restricted Hartree–Fock orbitals, in x2c-TZVPPall, plus MP2's change on going to x2c-QZVPPall with added diffuse functions. Hf to Hg instead have cc-pwCVTZ-PP and cc-pwCVQZ-PP, with core potentials. The valence is correlated, with any shells just under it, and the rest is frozen. It isn't extrapolated to a complete basis.", "thermal_terms": "An ideal gas at 1 bar, of rigid rotors with PBE0-D3(BJ)'s unscaled harmonic vibrations. The entropy of modes under about 100 cm⁻¹ is damped by Grimme's formula. Only one conformer counts, so entropies and free energies of floppy molecules are rough. All the methods share these terms, and the spin–orbit shift.", "charges_and_bond_orders": "Intrinsic charges and spin populations come from the DFT code's own form of intrinsic atomic orbitals, and bond orders are Wiberg–Mayer indices in similar orbitals.", "spin_orbit_coupling": "Only degenerate radicals' first-order lowering is counted, from their PBE0 orbitals, or for a free atom from the DFT code's built-in PBE atom."}, "check_against_measurements": "This reaction counts as unchecked, as the check had too few cases like it. On 36 measured main-group bond enthalpies (nearly all to H, halogens or alkyls, and none of them to Ga or In), ωB97M-V is off by a mean of 10 kJ/mol (3.1%), and passes the marks that were set beforehand.", "check_of_the_search": "Of 139 random reactions that were searched again, with 2.5 times the effort and other random starts, 0 of 263 species and 2 of 32 saddles came out over 4 kJ/mol lower. The largest fall in a barrier was 41 kJ/mol (13%). The reaction enthalpies moved by a mean of 0.1 kJ/mol (0.04%). That leaves out 1 whose repeat hadn't ended.", "products_less_reactants": {"enthalpy_at_298_K_kJ_per_mol": {"ωB97M-V": 296.9, "PBE0-D3(BJ)": 282.1, "r²SCAN-D4": 279.5, "ωB97M(2)": 309.8, "CCSD(T)": 321.4}, "agreement": "The 5 values agree on its sign. They span 42 kJ/mol, or 14% of ωB97M-V's.", "its_parts_kJ_per_mol": {"ωB97M-V electronic energy": 308.6, "spin–orbit shift": 0.0, "PBE0-D3(BJ) zero-point energy": -12.6, "heating to 298 K": 0.9}, "PBE0-D3(BJ)_entropy_at_298_K_J_per_mol_K": 166, "ωB97M-V_Gibbs_energy_at_1_bar_kJ_per_mol": {"298 K": 247, "500 K": 212, "700 K": 177}, "D3(BJ)_dispersion's_part_of_PBE0's_value_kJ_per_mol": 11.8}, "the_broken_bond_in_PBE0-D3(BJ)": {"ligand": "NEt2", "distances_Å": {"Zn–N": 1.816}, "bond_order": 0.47, "relaxed_force_constant_N_per_m": 328, "ligand's_intrinsic_charge_e": -0.7, "ligand's_Bader_charge_e": -0.55, "electronic_energy_to_part_the_unrelaxed_fragments_kJ_per_mol": 299, "their_relaxation_afterwards_kJ_per_mol": {"the rest": -5, "the ligand": -2}}, "ceilings_on_the_rate": {"method": "A rough ceiling, as no path was searched: the equilibrium constant, times the rate at which the two products would rejoin if every collision of hard spheres 5 Å across did so, and at most kT/h. A barrier to rejoining, a change of spin or the need to line up makes the real rate lower, perhaps by powers of ten. It's the forward rate alone, in the high-pressure limit, so a small molecule at a reactor's pressure can be far slower, and a surface far faster. The rates aren't checked against measurements, and an error of 10 kJ/mol changes one 8-fold at 300 °C. The methods share their entropies, whose error can be tenfold too, and isn't in the spread.", "200 °C": {"log10_of_the_rate_per_s": {"ωB97M-V": -14.2, "PBE0-D3(BJ)": -12.5, "r²SCAN-D4": -12.2, "ωB97M(2)": -15.6, "CCSD(T)": -16.9}, "spread_across_methods_in_powers_of_ten": 4.6, "in_ωB97M-V": {"set_by": "the products' parting", "ΔH_kJ_per_mol": 296, "log10_of_the_prefactor_of_exp(−ΔH/RT)_per_s": 18.5}}, "300 °C": {"log10_of_the_rate_per_s": {"ωB97M-V": -8.4, "PBE0-D3(BJ)": -7.1, "r²SCAN-D4": -6.8, "ωB97M(2)": -9.6, "CCSD(T)": -10.7}, "spread_across_methods_in_powers_of_ten": 3.8, "in_ωB97M-V": {"set_by": "the products' parting", "ΔH_kJ_per_mol": 295, "log10_of_the_prefactor_of_exp(−ΔH/RT)_per_s": 18.4}}, "400 °C": {"log10_of_the_rate_per_s": {"ωB97M-V": -4.4, "PBE0-D3(BJ)": -3.3, "r²SCAN-D4": -3.1, "ωB97M(2)": -5.4, "CCSD(T)": -6.3}, "spread_across_methods_in_powers_of_ten": 3.3, "in_ωB97M-V": {"set_by": "the products' parting", "ΔH_kJ_per_mol": 294, "log10_of_the_prefactor_of_exp(−ΔH/RT)_per_s": 18.4}}}, "species": [{"species": "ZnMe(NEt2)", "name": "(diethylamido)(methyl)zinc", "formula": "C5H13NZn", "spin": "singlet", "starts_relaxed": {"by the learned potential": 32, "by DFT, until clearly higher": 1}, "in_PBE0-D3(BJ)": {"bonds_to_the_centre": [{"ligand": "Me", "count": 1, "distances_Å": {"Zn–C": 1.912}, "bond_order": 0.63, "relaxed_force_constant_N_per_m": 241, "ligand's_intrinsic_charge_e": -0.54}, {"ligand": "NEt2", "count": 1, "distances_Å": {"Zn–N": 1.816}, "bond_order": 0.47, "relaxed_force_constant_N_per_m": 328, "ligand's_intrinsic_charge_e": -0.7}], "angles_degrees": {"C–Zn–N": [180]}, "centre's_charge_e": {"intrinsic": 1.25, "Bader": 0.92}, "dipole_moment_D": 0.09, "highest_filled_level_eV": -5.55, "orbital_gap_eV": 5.29, "zero_point_energy_kJ_per_mol": 454.8, "entropy_at_298_K_J_per_mol_K": 425, "strongest_harmonic_infrared_bands_[cm⁻¹,km/mol]": [[1229, 88], [1247, 87], [2941, 359], [3090, 58], [3124, 78]], "atoms_Å": "Zn 0.000 0.000 0.000; C -0.263 1.592 1.025; H -1.239 2.033 0.807; H -0.226 1.378 2.095; H 0.501 2.339 0.803; C -1.342 -0.618 -2.616; C -0.423 -1.756 -2.224; N 0.243 -1.512 -0.976; C 1.121 -2.576 -0.578; C 1.807 -2.292 0.741; H -0.783 0.316 -2.728; H -2.120 -0.467 -1.862; H -1.839 -0.819 -3.566; H 0.313 -1.915 -3.031; H -1.011 -2.688 -2.173; H 1.890 -2.753 -1.350; H 0.565 -3.526 -0.494; H 1.074 -2.164 1.543; H 2.413 -1.382 0.679; H 2.471 -3.109 1.028"}}, {"species": "ZnMe", "name": "methylzinc", "formula": "CH3Zn", "spin": "doublet", "⟨S²⟩_in_ωB97M-V": 0.756, "starts_relaxed": {"by the learned potential": 16, "by DFT, until clearly higher": 3}, "in_PBE0-D3(BJ)": {"bonds_to_the_centre": [{"ligand": "Me", "count": 1, "distances_Å": {"Zn–C": 2.005}, "bond_order": 0.64, "relaxed_force_constant_N_per_m": 138, "ligand's_intrinsic_charge_e": -0.57}], "centre's_charge_e": {"intrinsic": 0.57, "Bader": 0.32}, "centre's_intrinsic_spin_population": 0.57, "dipole_moment_D": 0.25, "highest_filled_level_eV": -5.12, "orbital_gap_eV": 2.98, "zero_point_energy_kJ_per_mol": 89.6, "entropy_at_298_K_J_per_mol_K": 254, "strongest_harmonic_infrared_bands_[cm⁻¹,km/mol]": [[452, 9], [1099, 5], [1432, 8], [3048, 14], [3156, 14]], "atoms_Å": "Zn 0.000 0.000 0.000; C -0.576 1.167 -1.526; H -1.552 1.592 -1.293; H -0.636 0.559 -2.429; H 0.159 1.962 -1.656"}}, {"species": "NEt2", "name": "diethylaminyl radical", "formula": "C4H10N", "smiles": "CC[N]CC", "spin": "doublet", "⟨S²⟩_in_ωB97M-V": 0.754}], "run_times": ["search over shapes, conformers and spins, with the learned potential OrbMol-v2, 3 runs (5 to 20 atoms): 18 to 109 s each on 4 vCPUs (AMD EPYC).", "PBE0-D3(BJ) relaxations and vibrations, in the DFT code (20 atoms): 169 s on 8 vCPUs (AMD EPYC).", "single points in four functionals, with PBE0's charges and bond orders, in the DFT code (20 atoms): 104 s on 8 vCPUs (AMD EPYC).", "PBE0-D3(BJ) relaxations and vibrations, in the DFT code, 2 runs (5 to 15 atoms): 45 to 48 s each on 4 vCPUs (AMD EPYC).", "single points in four functionals, with PBE0's charges and bond orders, in the DFT code, 2 runs (5 to 15 atoms): 32 to 64 s each on 4 vCPUs (AMD EPYC).", "CCSD(T) in a triple-zeta basis, and MP2 in a quadruple-zeta one, in the DFT code, 2 runs (15 to 20 atoms): 129 to 449 s each on 16 vCPUs (AMD EPYC).", "CCSD(T) in a triple-zeta basis, and MP2 in a quadruple-zeta one, in the DFT code (5 atoms): 20 s on 4 vCPUs (AMD EPYC).", "PBE0-D3(BJ) single points of the two unrelaxed fragments, in the DFT code (5 atoms): 8 s on 4 vCPUs (AMD EPYC)."]}